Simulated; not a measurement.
{"formula": "Pr2Ru3Ge5", "space_group": "Ibam", "property": "relaxed structure and formation energy", "method": {"name": "r²SCAN", "program": "our DFT code", "known_error": "On compounds of trivalent lanthanides with 4f in the core in our tests, it missed measured volumes by 1.5% and five formation enthalpies by 0.1 eV per atom on average. Its competing phases and elements may have used any of our builds. Put on one zero, their energies agreed within 0.13 meV per atom in nine of ten, but about one magnetic run in fifty ended in another state."}, "notes": ["A learned potential took the relaxation's first steps, and DFT finished it. No distortion of lower symmetry was looked for, except any that an order of spins or orbitals brings, so the crystal may be unstable against one.", "The hull is built from a list of measured and predicted phases of these elements, in the same method. Most of those were relaxed by a learned potential and then loosely by DFT, which in a few left the potential's cell as it was.", "The states at the Fermi level are averaged over about 0.1 eV.", "A label such as Ru1 counts that element's sites, in the structure's order.", "The formation energy is relative to double hcp Pr, hcp Ru and diamond Ge.", "Pr is calculated as trivalent, with its 4f electrons held in the core, so their moment and levels are left out. Its PAW file is pslibrary's, regenerated with an added f projector that was set by agreement with VASP.", "Holding 4f in the core leaves false steps in formation energy from one lanthanide to the next. The energy above the hull mostly cancels these steps. A frozen 4f shell overstates the lanthanides' contraction."], "structure": {"cell": {"a": 9.985, "b": 12.491, "c": 5.887}, "sites": [["Pr", "8j", 0.2315, 0.364, 0], ["Ru", "4a", 0, 0, 0.25], ["Ru", "8j", 0.094, 0.6452, 0], ["Ge", "4b", 0.5, 0, 0.25], ["Ge", "8g", 0, 0.2111, 0.25], ["Ge", "8j", 0.1689, 0.092, 0]], "relaxed_in": "r²SCAN", "before_relaxation": {"source": "a calculated one from the Materials Project", "space_group": "Ibam", "cell": {"a": 10.01, "b": 12.558, "c": 5.899}, "sites": [["Pr", "8j", 0.2318, 0.3638, 0], ["Ru", "4a", 0, 0, 0.25], ["Ru", "8j", 0.0946, 0.6452, 0], ["Ge", "4b", 0.5, 0, 0.25], ["Ge", "8g", 0, 0.2114, 0.25], ["Ge", "8j", 0.169, 0.092, 0]]}}, "values": {"formation_energy_eV_per_atom": -0.668, "energy_above_hull_meV_per_atom": 0, "band_gap_eV": 0.0, "states_at_fermi_level_per_eV_per_atom": 0.16, "unenhanced_sommerfeld_coefficient_mJ_per_K2_per_mol_of_atoms": 0.38, "density_g_per_cm3": 8.58, "volume_Å3_per_atom": 18.36, "magnetic_order_without_4f_moments": "none", "dimensions_of_bonding": 3, "is_polar": false, "nearest_neighbours_Å": {"Ru–Ge": 2.46, "Pr–Ge": 3.02}, "neighbours": {"Pr": "10 Ge at 3.02 to 3.45 Å and 6 Ru (1 at 3.24, 3 at 3.25 and 2 at 3.50 Å)", "Ru1": "6 Ge (4 at 2.52 and 2 at 2.64 Å), 2 Ru at 2.94 Å and 4 Pr at 3.50 Å", "Ru2": "5 Ge (1 at 2.46, 2 at 2.50 and 2 at 2.52 Å) and 4 Pr (1 at 3.24 and 3 at 3.25 Å)", "Ge1": "4 Ru at 2.52 Å, 2 Ge at 2.94 Å and 4 Pr at 3.22 Å", "Ge2": "3 Ru (2 at 2.50 and 1 at 2.64 Å), 4 Ge (2 at 2.69 and 2 at 2.94 Å) and 4 Pr (2 at 3.20 and 2 at 3.34 Å)", "Ge3": "3 Ru (1 at 2.46 and 2 at 2.52 Å), 2 Ge at 2.69 Å and 4 Pr (1 at 3.02, 2 at 3.16 and 1 at 3.45 Å)"}, "lowest_mixture_of_other_formulas": [{"formula": "PrRuGe3", "space_group": "I4mm", "share_of_atoms": 0.5, "formation_energy_eV_per_atom": -0.612, "structure_is_by_analogy": true}, {"formula": "PrRu2Ge2", "space_group": "I4/mmm", "share_of_atoms": 0.5, "formation_energy_eV_per_atom": -0.711, "structure_is_from": "the Materials Project"}], "energy_above_that_mixture_meV_per_atom": -7}, "measured": ["Measured on Pr2Ge5Ru3 (P4/mnc): volume 17.77 Å³/atom (298 K, diffraction)."], "notes_on_the_results": {"notes": ["Another structure of this formula, a measured one (COD 4125883) in space group P4/mnc, lies 2 meV per atom above the crystal, which counts as a tie, and has nearly the same volume.", "The relaxed crystal is itself among the listed phases, one from the Materials Project, and the Materials Project or the COD lists a sample in its space group.", "No lower state came from starting with parallel spins.", "It has no gap, as the valence and conduction bands overlap, by at least 0.39 eV."]}, "run_times": {"relaxation_and_ground_state": ["The learned potential PET-OMat, first guess at the structure, which DFT may not use (20 atoms): 13 s on 4 vCPUs (AMD EPYC).", "Our DFT code, r²SCAN single point, 2 runs (20 atoms): 20 s (96 k-points, light settings) and 31 s (32 k-points, spin-polarised) on 4 vCPUs (AMD EPYC).", "Our DFT code, r²SCAN single point, 3 runs (20 atoms): from 12 s (96 k-points, spin-polarised, light settings) to 18 s (288 k-points) on 16 vCPUs (AMD EPYC), summing to 45 s.", "Our DFT code, r²SCAN relaxation (20 atoms, 135 k-points, 5 steps): 26 s on 16 vCPUs (AMD EPYC).", "Our DFT code, r²SCAN single point with band energies, 4 runs (20 atoms, 144 k-points): from 14 s (bands at 14 k-points) to 78 s (bands at 358 k-points) on 16 vCPUs (AMD EPYC), summing to 2.4 min.", "Together these used 61 vCPU-minutes."]}}